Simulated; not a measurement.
{"formula": "SrCa2Ni", "space_group": "Cmcm", "property": "optical response and colour of a metal", "method": {"name": "r²SCAN+rVV10", "program": "dft", "known_error": "In our tests on 21 metals, its reflectance near 633 nm missed the measured one by 4 percentage points in the median, but by 19 to 28 in copper, TiN and AuAl₂, and in an earlier test by 38 in VN."}, "notes": ["The spectrum is that of independent particles, without local fields or spin–orbit coupling. The free electrons' damping isn't calculated, but taken as 0.1 eV. The transitions between bands are smeared by 0.1 eV, and their lifetimes, which would smooth peaks and dips, are left out.", "A reflectance is a flat surface's at normal incidence, and the colour is that of its mirror reflection in daylight. They and ε are means over polarisations. The film is free-standing and has that mean ε, and the sunlight is AM1.5G. The sphere is far smaller than the wavelength, and a value for a range is a mean over photon energy.", "Local fields would change ε most for light polarised perpendicular to its layers.", "The lowest plasmon is taken as the first energy at which ε₁ rises through zero with an ε₂ under 2, or under 5 if that zero is sharp. The strongest peak of energy loss can lie far higher."], "structure": {"cell": {"a": 4.066, "b": 13.18, "c": 9.671}, "sites": [["Sr", "4c", 0, 0.0799, 0.25], ["Ca", "8f", 0, 0.3468, 0.0709], ["Ni", "4c", 0, 0.7505, 0.25]], "relaxed_in": "r²SCAN+rVV10", "starting_structure": "a calculated one from the Alexandria database"}, "values": {"unscreened_plasma_energy_of_free_electrons_eV": 2.47, "least_unscreened_plasma_energy_over_polarisations_eV": 2.16, "polarisation_of_plasmon_and_onset": "along b", "lowest_plasmon_eV": 5.65, "interband_onset_eV": null, "reflectance_percent": {"450 nm": 60, "550 nm": 63, "633 nm": 64, "650 nm": 64}, "permittivity_at_633_nm": {"ε1": -8.6, "ε2": 12}, "interband_ε2": {"0.5 eV": 68, "0.75 eV": 49, "1 eV": 30, "1.25 eV": 19, "1.5 eV": 17, "2 eV": 12, "3 eV": 4.3, "5 eV": 1.8}, "plasmonic_quality_−ε1/ε2_at_633_nm": 0.69, "colour_CIELAB": {"L*": 84, "a*": -1, "b*": 3, "C*": 3}, "sunlight_absorbed_by_an_opaque_piece_percent": 36, "daylight_through_a_10_nm_film_percent": 39, "width_of_hyperbolic_range_eV": 0.0, "absorption_of_a_small_sphere_in_water_um2_per_um3": {"400 to 700 nm": 37, "700 to 1350 nm": 7.0}, "mean_interband_ε2_from_800_to_2500_nm": 34}, "ground_state": {"method": "r²SCAN+rVV10", "program": "dft", "energy_above_hull_meV_per_atom": 88, "magnetic_order": "none"}, "notes_on_the_results": {"notes": ["The free electrons' plasma energy is 2.47 eV (2.4 along a, 2.8 along b and 2.2 along c). The plasmon is given for light polarised along b, where the crystal conducts best. With the transitions between bands, the lowest plasmon lies at 5.65 eV, where that polarisation's ε₁ rises through zero and ε₂, with the free electrons' part, is 1.7. By axis, the lowest plasmons are: 7.12 eV (a zero at 0.28 eV is too damped) along a, 5.65 eV along b and 5.62 eV (a zero at 0.26 eV is too damped) along c.", "For light polarised along b, the ε₂ of the transitions between bands is already over 1 at 0.3 eV, the lowest energy that is looked at, so no onset is given. A clear window, in which it stays under 1 just above the plasmon, is looked for only where the plasmon lies under 5 eV.", "At 633 nm, depending on the polarisation, it reflects 61% along a, 64% along b and 67% along c, a contrast of 7 points by the unrounded values.", "Between 0.5 and 5 eV, a small sphere of it in water absorbs with its most prominent peak at 3.73 eV, where its cross-section for each volume is 147 μm² per μm³ and ε is −2.8 + 2.4i. The sphere's plasmon needs ε₁ near −3.5 and a small ε₂.", "From 5.63 eV to 6.46 eV, ε₁ is negative for one polarisation and positive for another, and that is the widest of several such stretches. But to count as hyperbolic it has to be larger in size than ε₂ in both, and no such range is 0.05 eV wide. Within that stretch it comes nearest at 6.20 eV, where ε is −0.50 + 2.1i along a, 0.32 + 1.9i along b and −0.36 + 1.8i along c.", "The remaining notes are on the crystal's structure and ground state.", "Another structure of this formula, one from Alexandria in space group C2/m, lies 34 meV per atom below the crystal."]}, "run_times": {"this_property": ["r²SCAN+rVV10 single point with independent-particle optics (8 atoms, 288 k-points, 144-point k-mesh for the optics, 160 bands, k·p interpolation between the k-points): 3.9 min on 4 vCPUs (Intel Xeon)."]}}